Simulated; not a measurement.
{"formula": "CaGeF", "space_group": "R-3m", "property": "effective masses", "method": {"name": "r²SCAN without spin–orbit coupling or phonons, as the bare bands' conductivity masses, averaged over each edge's carriers at 300 K", "program": "The DFT code and BoltzTraP2 26.3.1", "known_error": "In our tests against HSE06 with spin–orbit coupling, r²SCAN's mean masses were 8% off for the electrons of 12 semiconductors and 13% off for the holes of nine, which were mostly too light."}, "notes": ["A carrier's mass is the harmonic mean over directions.", "The distance to the next band is the least at one k-point, among the states within 0.1 eV of the edge.", "Coordinates of k are in the reciprocal axes of the conventional cell.", "The remaining notes are on the crystal's structure and ground state.", "The gap in r²SCAN is typically 20 to 30% too narrow, by our tests."], "caution": "Some of these results are doubtful; see the notes after them.", "structure": {"cell": {"a": 3.923, "c": 24.754}, "sites": [["Ca", "6c", 0, 0, 0.1038], ["Ge", "6c", 0, 0, 0.3546], ["F", "6c", 0, 0, 0.1978]], "relaxed_in": "r²SCAN", "starting_structure": "a calculated one from the Alexandria database"}, "values": {"electron_mass_mₑ": 0.31, "electron_masses_by_direction_mₑ": {"in the ab plane": 0.22, "along c": 2.9}, "electron_density_of_states_mass_mₑ": 1.7, "effective_density_of_conduction_states_at_300_K_per_cm3": 5.5e+19, "conduction_bottom_at": "zone-boundary point k = (0, 0.5, 1)", "distance_to_the_next_conduction_band_eV": 0.67, "hole_mass_mₑ": 1.1, "hole_masses_by_direction_mₑ": {"in the ab plane": 2.7, "along c": 0.49}, "hole_density_of_states_mass_mₑ": 3.4, "effective_density_of_valence_states_at_300_K_per_cm3": 1.5e+20, "valence_top_at": "zone-boundary point k = (0, 0, 1.5)", "distance_to_the_next_valence_band_eV": 0.0}, "ground_state": {"method": "r²SCAN", "program": "dft", "energy_above_hull_meV_per_atom": 55, "magnetic_order": "none"}, "notes_on_the_results": {"notes": ["HSE06 puts the valence top at Γ, so the holes' masses may differ from these."]}, "run_times": {"this_property": ["r²SCAN single point with band energies, 7 runs (6 atoms, 100 k-points): from 4 s (bands at 1 k-point) to 15 s (bands at 280 k-points) on 4 vCPUs (AMD EPYC), summing to 70 s.", "BoltzTraP2, band interpolation and Boltzmann transport (6 atoms, 4 bands, 706 irreducible k-points): 36 s on 4 vCPUs (Intel Xeon).", "Together these used 7.1 vCPU-minutes."]}}